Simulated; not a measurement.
{"formula": "CaGa2SnO6", "space_group": "R-3", "property": "Bader charges", "method": {"name": "r²SCAN, with Bader's analysis of the density", "program": "our DFT code", "known_error": "In our tests on over 100 crystals, our DFT code's and VASP's mean charges of an element differed by 0.01 e in the median, and by about 0.3 e at most, in perchlorates, where our DFT code's match a calculation with all the electrons."}, "notes": ["A Bader charge is not an oxidation state: in a salt it's usually smaller, and in an alloy it also counts how the atoms share the space.", "Our own script averages the atoms' charges, and gives any maximum of the density on a bond between two like atoms of a non-metal or metalloid to those atoms.", "The values leave out spin–orbit coupling.", "The remaining notes are on the crystal's structure and ground state.", "The gap in r²SCAN is typically 20 to 30% too narrow, by our tests."], "values": {"mean_charges_e": {"Ca": 1.65, "Ga": 1.95, "Sn": 2.54, "O": -1.35}, "mean_basin_volumes_Å3": {"Ca": 12.8, "Ga": 7.4, "Sn": 10.0, "O": 15.2}}, "structure": {"cell": {"a": 5.201, "c": 16.561}, "sites": [["Ca", "3a", 0, 0, 0], ["Ga", "6c", 0, 0, 0.1823], ["Sn", "3b", 0, 0, 0.5], ["O", "18f", 0.0028, 0.3192, 0.8967]], "relaxed_in": "r²SCAN", "starting_structure": "a calculated one from the Open Quantum Materials Database"}, "ground_state": {"method": "r²SCAN", "program": "our DFT code", "energy_above_hull_meV_per_atom": 53, "magnetic_order": "none"}, "run_times": {"this_property": ["Our DFT code, r²SCAN single point with Bader charges (10 atoms, 320 k-points): 10 s on 4 vCPUs (AMD EPYC)."]}}